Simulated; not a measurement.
{"formula": "SrBi2Nb2O9", "space_group": "Cmc2_1", "property": "phonon spectrum", "method": {"name": "harmonic phonons by finite displacements in r²SCAN", "program": "The DFT code for the forces and phonopy 4.13 for the interpolation, with our own scripts for the force constants and sums", "known_error": "In our tests of r²SCAN on insulators without moments, the highest optical frequency at Γ, without any longitudinal shift, was typically 1.3% from the measured one (91 crystals) and the entropy at 298 K 1.2% (62), with nine in ten within about 6 and 4%, but one soft polar mode was 30% too low."}, "notes": ["The force constants are from frozen waves at 6 distinct wavevectors, on a superlattice that is at least 11 Å across.", "The LO–TO splitting is from Born charges and ε∞ found by perturbation theory with r²SCAN.", "The sums over the modes are given whether or not the crystal survives to each temperature, and leave out anharmonicity and thermal expansion.", "An instability between the calculated wavevectors could be missed, as could a weak one to a uniform strain.", "The Debye temperature is that of a Debye spectrum with the same mean frequency, and can lie far from the usual one, which rests on the sound waves.", "The dispersion's lines are in the reciprocal axes of the conventional cell, and run from Γ up to the wave that doubles the primitive cell. A point with * is interpolated, which is least sure for the lowest branches, and can make a real mode imaginary. At ζ = 0 the longitudinal modes have their shift for that direction.", "Wavevectors q are in the reciprocal axes of the conventional cell.", "The vibrations are calculated without spin–orbit coupling, which can shift them with such heavy atoms."], "structure": {"cell": {"a": 24.981, "b": 5.573, "c": 5.591}, "sites": [["Sr", "4a", 0, 0.25, 0], ["Bi", "8b", 0.1998, 0.2188, 0.078], ["Nb", "8b", 0.0835, 0.2504, 0.4966], ["O", "4a", 0, 0.297, 0.4636], ["O", "8b", 0.0675, 0.0188, 0.7378], ["O", "8b", 0.0847, 0.4754, 0.1987], ["O", "8b", 0.1567, 0.1833, 0.4613], ["O", "8b", 0.2501, 0.479, 0.2829]], "relaxed_in": "r²SCAN", "starting_structure": "a calculated one from the Materials Project"}, "values": {"has_imaginary_modes": false, "highest_frequency_cm-1": 885, "optical_frequencies_at_gamma_cm-1": [40, 44, 47, 50, 73, 76, 81, 81, 94, 99, 101, 108, 121, 124, 130, 137, 139, 141, 144, 150, 152, 152, 158, 162, 167, 179, 180, 202, 207, 209, 224, 224, 228, 231, 238, 242, 248, 251, 264, 267, 272, 272, 276, 304, 306, 309, 309, 325, 326, 327, 329, 351, 359, 362, 365, 410, 419, 420, 426, 433, 439, 442, 445, 448, 456, 488, 513, 544, 553, 566, 569, 589, 619, 626, 631, 635, 643, 736, 783, 885, 885], "frequencies_at_zone_boundary_cm-1": {"q = (1, 0, 0)": [28, 30, 36, 41, 53, 60, 64, 68, 77, 79, 83, 94, 104, 105, 105, 121, 130, 131, 133, 137, 141, 141, 149, 153, 163, 164, 170, 175, 180, 180, 200, 210, 214, 224, 227, 232, 232, 238, 242, 248, 252, 263, 268, 274, 275, 281, 303, 309, 310, 315, 326, 327, 332, 337, 359, 362, 368, 410, 415, 420, 426, 428, 432, 433, 440, 444, 448, 461, 516, 547, 548, 567, 569, 589, 597, 625, 627, 632, 643, 685, 781, 783, 885, 885], "q = (0, 0, 1/2)": [35, 35, 52, 52, 74, 74, 76, 76, 95, 95, 105, 105, 115, 115, 118, 118, 133, 133, 138, 138, 159, 159, 162, 162, 179, 179, 182, 182, 190, 190, 195, 195, 211, 211, 230, 230, 245, 245, 248, 248, 266, 266, 285, 285, 297, 297, 304, 304, 327, 327, 330, 330, 357, 357, 381, 381, 386, 386, 401, 401, 421, 421, 430, 430, 453, 453, 475, 475, 479, 479, 535, 535, 592, 592, 605, 605, 647, 647, 657, 657, 840, 840, 854, 854], "q = (1/2, 1/2, 0)": [37, 43, 45, 56, 68, 70, 76, 85, 89, 92, 102, 108, 109, 115, 117, 125, 126, 130, 138, 146, 150, 159, 161, 162, 174, 176, 178, 187, 188, 196, 215, 217, 217, 222, 229, 238, 240, 246, 263, 265, 272, 275, 279, 281, 290, 297, 302, 306, 315, 321, 332, 338, 347, 354, 357, 357, 372, 381, 386, 388, 388, 404, 442, 455, 460, 463, 464, 476, 495, 498, 534, 534, 600, 609, 620, 621, 625, 626, 675, 678, 832, 846, 849, 865], "q = (1/2, 1/2, 1/2)": [44, 44, 51, 51, 67, 67, 69, 69, 103, 103, 109, 109, 113, 113, 119, 119, 126, 126, 127, 127, 138, 138, 152, 152, 157, 157, 167, 167, 204, 204, 218, 218, 223, 223, 240, 240, 247, 247, 266, 266, 284, 284, 307, 307, 317, 317, 326, 326, 328, 328, 340, 340, 362, 362, 368, 368, 389, 389, 393, 393, 426, 426, 430, 430, 474, 474, 478, 478, 504, 504, 512, 512, 542, 542, 560, 560, 650, 650, 654, 654, 841, 841, 846, 846], "q = (1, 0, 1/2)": [48, 48, 49, 49, 62, 62, 82, 82, 101, 101, 102, 102, 111, 111, 124, 124, 130, 130, 144, 144, 156, 156, 161, 161, 178, 178, 182, 182, 184, 184, 195, 195, 217, 217, 226, 226, 247, 247, 256, 256, 261, 261, 275, 275, 291, 291, 314, 314, 315, 315, 348, 348, 351, 351, 382, 382, 384, 384, 399, 399, 426, 426, 427, 427, 456, 456, 458, 458, 496, 496, 533, 533, 592, 592, 605, 605, 651, 651, 653, 653, 840, 840, 854, 854]}, "dispersion_cm-1": {"(ζ, 0, 0)": {"ζ = 0": [0, 0, 0, 44, 47, 50, 72, 76, 81, 81, 90, 94, 101, 106, 108, 121, 125, 130, 137, 139, 144, 146, 150, 152, 152, 162, 167, 179, 180, 182, 202, 207, 209, 224, 224, 231, 238, 243, 248, 251, 252, 265, 267, 272, 276, 278, 304, 306, 309, 310, 325, 326, 327, 351, 354, 362, 365, 410, 415, 420, 426, 427, 433, 439, 442, 445, 449, 456, 513, 544, 553, 566, 569, 589, 597, 626, 627, 631, 643, 685, 781, 783, 885, 885], "ζ = 1/2*": [18, 19, 26, 43, 48, 54, 69, 76, 77, 82, 84, 94, 102, 105, 107, 121, 127, 131, 137, 137, 141, 142, 147, 152, 161, 163, 168, 178, 179, 182, 201, 209, 210, 225, 227, 230, 233, 243, 246, 248, 252, 264, 268, 274, 276, 279, 304, 309, 309, 312, 326, 326, 327, 344, 358, 362, 366, 410, 415, 420, 426, 427, 433, 436, 440, 444, 448, 459, 515, 545, 551, 566, 569, 589, 597, 626, 627, 631, 643, 685, 781, 783, 885, 885], "ζ = 1": [28, 30, 36, 41, 53, 60, 64, 68, 77, 79, 83, 94, 104, 105, 105, 121, 130, 131, 133, 137, 141, 141, 149, 153, 163, 164, 170, 175, 180, 180, 200, 210, 214, 224, 227, 232, 232, 238, 242, 248, 252, 263, 268, 274, 275, 281, 303, 309, 310, 315, 326, 327, 332, 337, 359, 362, 368, 410, 415, 420, 426, 428, 432, 433, 440, 444, 448, 461, 516, 547, 548, 567, 569, 589, 597, 625, 627, 632, 643, 685, 781, 783, 885, 885]}, "(0, ζ, 0)": {"ζ = 0": [0, 0, 0, 40, 47, 50, 50, 73, 76, 81, 82, 94, 99, 101, 108, 121, 124, 134, 137, 139, 141, 144, 150, 152, 152, 158, 163, 167, 179, 180, 202, 209, 220, 224, 228, 230, 238, 243, 248, 251, 264, 267, 268, 272, 276, 304, 306, 309, 309, 319, 325, 327, 329, 351, 359, 362, 365, 406, 410, 419, 420, 426, 434, 439, 443, 445, 449, 477, 488, 514, 544, 553, 569, 589, 619, 623, 631, 635, 643, 736, 762, 783, 885, 885], "ζ = 1/2*": [36, 43, 46, 57, 68, 70, 75, 84, 91, 92, 101, 107, 111, 114, 117, 125, 125, 131, 138, 146, 149, 158, 163, 163, 172, 174, 180, 187, 189, 195, 214, 217, 218, 222, 229, 237, 240, 246, 263, 266, 271, 274, 279, 284, 290, 295, 302, 309, 310, 326, 328, 343, 343, 354, 357, 357, 372, 381, 386, 387, 389, 404, 442, 454, 460, 461, 465, 482, 487, 501, 534, 534, 599, 609, 620, 622, 623, 627, 675, 678, 832, 846, 849, 865], "ζ = 1": [28, 30, 36, 41, 53, 60, 64, 68, 77, 79, 83, 94, 104, 105, 105, 121, 130, 131, 133, 137, 141, 141, 149, 153, 163, 164, 170, 175, 180, 180, 200, 210, 214, 224, 227, 232, 232, 238, 242, 248, 252, 263, 268, 274, 275, 281, 303, 309, 310, 315, 326, 327, 332, 337, 359, 362, 368, 410, 415, 420, 426, 428, 432, 433, 440, 444, 448, 461, 516, 547, 548, 567, 569, 589, 597, 625, 627, 632, 643, 685, 781, 783, 885, 885]}, "(0, 0, ζ)": {"ζ = 0": [0, 0, 0, 40, 44, 47, 54, 73, 77, 81, 81, 99, 99, 101, 108, 124, 128, 130, 137, 139, 141, 144, 150, 152, 153, 158, 162, 167, 179, 183, 202, 207, 212, 224, 228, 231, 238, 243, 248, 250, 262, 264, 267, 272, 272, 304, 305, 309, 309, 321, 326, 327, 329, 346, 359, 362, 365, 409, 419, 420, 423, 433, 439, 442, 442, 445, 456, 456, 488, 513, 544, 553, 566, 569, 619, 626, 631, 635, 643, 736, 746, 788, 885, 885], "ζ = 1/4*": [25, 34, 40, 54, 58, 66, 68, 74, 80, 84, 92, 102, 114, 118, 120, 120, 129, 134, 137, 143, 145, 148, 154, 155, 164, 165, 168, 179, 188, 188, 192, 205, 208, 212, 219, 220, 237, 249, 251, 256, 273, 278, 281, 287, 291, 293, 307, 308, 310, 317, 324, 338, 345, 353, 354, 357, 365, 409, 412, 417, 423, 423, 430, 439, 445, 458, 458, 466, 484, 500, 541, 544, 562, 577, 621, 632, 634, 636, 652, 703, 771, 818, 877, 877], "ζ = 1/2": [35, 35, 52, 52, 74, 74, 76, 76, 95, 95, 105, 105, 115, 115, 118, 118, 133, 133, 138, 138, 159, 159, 162, 162, 179, 179, 182, 182, 190, 190, 195, 195, 211, 211, 230, 230, 245, 245, 248, 248, 266, 266, 285, 285, 297, 297, 304, 304, 327, 327, 330, 330, 357, 357, 381, 381, 386, 386, 401, 401, 421, 421, 430, 430, 453, 453, 475, 475, 479, 479, 535, 535, 592, 592, 605, 605, 647, 647, 657, 657, 840, 840, 854, 854]}}, "density_of_states": {"bin_width_cm-1": 50, "percent_of_modes": [4, 9, 13, 11, 9, 8, 10, 7, 7, 5, 4, 3, 4, 2, 0, 1, 2, 2]}, "mean_frequency_cm-1": 315, "mean_frequency_by_element_cm-1": {"Sr": 144, "Bi": 98, "Nb": 254, "O": 395}, "debye_temperature_of_the_mean_frequency_K": 604, "widest_gap_cm-1": 0, "zero_point_energy_meV_per_atom": 58.5, "vibrational_free_energy_meV_per_atom": {"50 K": 58, "100 K": 56, "200 K": 44, "298 K": 23, "600 K": -77, "1000 K": -265}, "vibrational_entropy_J_per_K_mol_atoms": {"50 K": 2.4, "100 K": 7.1, "200 K": 16.2, "298 K": 23.5, "600 K": 38.9, "1000 K": 51.1}, "isochoric_heat_capacity_J_per_K_mol_atoms": {"50 K": 4.3, "100 K": 9.7, "200 K": 16.6, "298 K": 20.0, "600 K": 23.4, "1000 K": 24.4}, "isochoric_specific_heat_at_298_K_J_per_g_K": 0.336, "mean_on_site_force_constant_N_per_m": {"Sr": 126, "Bi": 185, "Nb": 483, "O": 183}, "rms_displacement_along_one_axis_at_298_K_Å": {"Sr": 0.081, "Bi": 0.096, "Nb": 0.064, "O": 0.095}, "rms_displacement_along_one_axis_at_0_K_Å": {"Sr": 0.039, "Bi": 0.034, "Nb": 0.032, "O": 0.06}, "rms_displacement_by_axis_at_298_K_Å": {"Sr": {"a": 0.084, "b": 0.078, "c": 0.08}, "Bi": {"a": 0.099, "b": 0.09, "c": 0.098}, "Nb": {"a": 0.074, "b": 0.059, "c": 0.059}, "O": {"a": 0.096, "b": 0.095, "c": 0.094}}}, "measured": ["Measured: heat capacity 20.46 J/(K·mol of atoms) (298.15 K).", "Measured: heat capacity 286.4 J/(mol K) (298.15 K).", "Measured: standard entropy 327.2 J/(mol K) (298.15 K, low-temperature heat capacity)."], "ground_state": {"method": "r²SCAN", "program": "dft", "energy_above_hull_meV_per_atom": 0, "magnetic_order": "none"}, "notes_on_the_results": {"notes": ["The optical frequencies at Γ are without the shift of the longitudinal modes, which takes none above the highest.", "The zone's boundary is listed only where a wave doubles the cell. The softest mode there has 93% of its kinetic energy on Bi, and moves the atoms mostly along b. Bi moves furthest.", "The spectrum has no gap wider than 6 cm⁻¹.", "The remaining notes are on the crystal's structure and ground state.", "Without spin–orbit coupling, a wide gap in r²SCAN of an oxide of Bi is typically within about 10% of the measured edge of absorption."]}, "run_times": {"this_property": ["r²SCAN single point (28 atoms, 72 k-points): 43 s on 4 vCPUs (AMD EPYC).", "r²SCAN single point, 195 runs: from 15 s (28 atoms, 72 k-points) to 4.0 min (56 atoms, 36 k-points) on 16 vCPUs, summing to 3.4 h.", "r²SCAN DFPT permittivity and Born charges with their ground state (28 atoms, 48 k-points, further k-points of its own for the field's response): 33 s on 16 vCPUs (AMD EPYC).", "phonopy, phonon spectrum and thermal properties from given force constants (28 atoms): 8 s on 4 vCPUs (AMD EPYC).", "phonopy, phonon density of states from given force constants (28 atoms): 4 s on 4 vCPUs (AMD EPYC).", "phonopy, phonon dispersion from given force constants (28 atoms): 2 s on 4 vCPUs (AMD EPYC).", "Together these used 55 vCPU-hours."]}}